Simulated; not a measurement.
{"formula": "Ca2IrAgN", "space_group": "P4/mmm", "property": "relaxed structure and formation energy", "method": {"name": "r²SCAN", "program": "dft", "known_error": "On compounds other than oxides and halides in our tests, it missed measured formation enthalpies by 0.06 eV per atom and volumes by 1.6% on average. Its competing phases and elements may have used one too. Put on one zero, their energies agreed within 0.13 meV per atom in nine of ten, but about one magnetic run in fifty ended in another state."}, "notes": ["A learned potential took the relaxation's first steps, and DFT finished it. No distortion of lower symmetry was looked for, except any that an order of spins or orbitals brings, so the crystal may be unstable against one.", "The values with spin–orbit coupling rest on a further run, with no atom moved. All the others leave it out.", "The hull is built from a list of measured and predicted phases of these elements, in the same method. Most of those were relaxed by a learned potential and then loosely by DFT, which in a few left the potential's cell as it was.", "In our tests the cohesive energies of 22 transition metals missed by 0.4 eV per atom on average, and a compound carries its elements' errors in proportion.", "The states at the Fermi level are averaged over about 0.1 eV.", "The formation energy is relative to fcc Ca, fcc Ir, fcc Ag and N₂ molecules.", "Our list of phases has no other structure of this formula, so none was compared."], "structure": {"cell": {"a": 5.053, "c": 3.767}, "sites": [["Ca", "2e", 0, 0.5, 0.5], ["Ir", "1a", 0, 0, 0], ["Ag", "1c", 0.5, 0.5, 0], ["N", "1b", 0, 0, 0.5]], "relaxed_in": "r²SCAN", "before_relaxation": {"source": "a calculated one from the Open Quantum Materials Database", "space_group": "P4/mmm", "cell": {"a": 5.085, "c": 3.788}, "sites": [["Ca", "2e", 0, 0.5, 0.5], ["Ir", "1a", 0, 0, 0], ["Ag", "1c", 0.5, 0.5, 0], ["N", "1b", 0, 0, 0.5]]}}, "values": {"formation_energy_eV_per_atom": -0.642, "energy_above_hull_meV_per_atom": 5, "cohesive_energy_eV_per_atom": 4.43, "band_gap_eV": 0.0, "states_at_fermi_level_per_eV_per_atom": 0.37, "unenhanced_sommerfeld_coefficient_mJ_per_K2_per_mol_of_atoms": 0.87, "density_g_per_cm3": 6.81, "volume_Å3_per_atom": 19.23, "magnetic_order": "none", "formation_energy_with_spin_orbit_eV_per_atom": -0.637, "band_gap_with_spin_orbit_eV": 0.0, "states_at_fermi_level_with_spin_orbit_per_eV_per_atom": 0.35, "dimensions_of_bonding": 3, "is_polar": false, "nearest_neighbours_Å": {"Ir–N": 1.88, "Ca–N": 2.53, "Ca–Ag": 3.15}, "neighbours": {"Ca": "2 N at 2.53 Å (180° apart), 4 Ir at 3.15 Å and 4 Ag at 3.15 Å", "Ir": "2 N at 1.88 Å (180° apart), 8 Ca at 3.15 Å and 4 Ag at 3.57 Å", "Ag": "8 Ca at 3.15 Å and 4 Ir at 3.57 Å", "N": "2 Ir at 1.88 Å (180° apart) and 4 Ca at 2.53 Å [NIr₂Ca₄ octahedron]"}, "shortest_distances_of_other_pairs_Å": {"Ca–Ca": 3.57, "Ir–Ir": 3.77, "Ag–Ag": 3.77}, "lowest_mixture_of_other_formulas": [{"formula": "Ca3N2", "space_group": "Ia-3", "share_of_atoms": 0.328, "formation_energy_eV_per_atom": -0.953, "structure_is_from": "the Materials Project"}, {"formula": "Ca6Ag16N", "space_group": "Im-3m", "share_of_atoms": 0.287, "formation_energy_eV_per_atom": -0.31, "structure_is_from": "the Materials Project"}, {"formula": "CaIr2", "space_group": "P6_3/mmc", "share_of_atoms": 0.216, "formation_energy_eV_per_atom": -0.545, "structure_is_by_analogy": true}, {"formula": "CaIrN", "space_group": "P4_2/mmc", "share_of_atoms": 0.169, "formation_energy_eV_per_atom": -0.755, "structure_is_from": "OQMD"}], "energy_above_that_mixture_meV_per_atom": 5}, "notes_on_the_results": {"notes": ["No lower state came from starting with parallel spins."]}, "run_times": {"relaxation_and_ground_state": ["The learned potential PET-MAD, first guess at the structure, which DFT may not use (5 atoms): 12 s on 4 vCPUs (AMD EPYC).", "r²SCAN single point, 5 runs (5 atoms): from 6 s (320 k-points, light settings) to 11 s (882 k-points) on 4 vCPUs (AMD EPYC), summing to 44 s.", "r²SCAN relaxation, 2 runs (5 atoms): 13 s (350 k-points, 5 steps) and 16 s (882 k-points, 4 steps) on 4 vCPUs (AMD EPYC).", "r²SCAN single point with band energies (5 atoms, 448 k-points, bands at 213 k-points): 13 s on 4 vCPUs (AMD EPYC).", "r²SCAN single point with density of states (5 atoms, 250 k-points, 2,000-point k-mesh for the density of states): 15 s on 4 vCPUs (AMD EPYC).", "r²SCAN+SOC single point with density of states (5 atoms, 250 k-points, 2,000-point k-mesh for the density of states): 19 s on 16 vCPUs (AMD EPYC).", "Together these used 13 vCPU-minutes."]}}